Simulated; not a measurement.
{"series": "Ions by the loss of O from HfOIₙ, in the gas", "what_changes": "the number of I ligands, n", "about": "These values are gathered from the members' own records, and the series may have further members that aren't given here. A pair of members is compared in the methods that have both. The methods disagree on it if two put it in opposite orders, each by more than any stated margin, and it's otherwise too close to tell if one is within that margin. Signs are counted likewise. A percentage is null where the mean size is within the margin. Agreement between methods doesn't show that they're right.", "quantities": [{"quantity": "the threshold at 0 K of dissociative attachment, with the electron on what is lost, in eV", "methods_and_checks": ["A threshold is the least energy that an electron has to bring for the parts at rest, with no barrier or resonance calculated, and a negative one means that the step gives out energy. Single points in PySCF, in a triple-zeta basis with diffuse functions (quadruple zeta for CCSD(T)), on ωB97X-D3(BJ) structures, with a shared spin–orbit shift and, unless the value is vertical, zero-point energy. A member may never have been made. Each ion has the lowest form that any start reached. Other isomers weren't searched for, and may lie lower. Thresholds of attachment aren't checked against measurements."], "members": [{"member": "e⁻ + HfO → Hf + O⁻", "note": "The spin–orbit shift, which is only rough for a transition metal's ions, is 0.16 eV for this value. One determinant may give only part of the spin–orbit lowering of the free Hf, so thresholds that produce it may be too high.", "ωB97M-V": 6.73, "PBE0-D3(BJ)": 6.79, "r²SCAN-D4": 6.74, "B2GP-PLYP-D3(BJ)": 7.11, "CCSD(T)": 7.05}, {"member": "e⁻ + HfOI → HfI + O⁻", "note": "In the reference determinant of B2GP-PLYP-D3(BJ), HfI is a mixture of spins (⟨S²⟩ is 1.01, against 0.75 for a pure doublet), which makes B2GP-PLYP-D3(BJ) less sure.", "ωB97M-V": 6.0, "PBE0-D3(BJ)": 6.31, "r²SCAN-D4": 6.53, "B2GP-PLYP-D3(BJ)": 6.46, "CCSD(T)": 6.21}, {"member": "e⁻ + HfOI2 → HfI2 + O⁻", "note": "In ωB97M-V, HfI2 is a mixture of spins (⟨S²⟩ is 0.25, against 0.00 for a pure singlet), and no energy is corrected for that.", "ωB97M-V": 5.85, "PBE0-D3(BJ)": 6.0, "r²SCAN-D4": 6.16, "B2GP-PLYP-D3(BJ)": 6.19, "CCSD(T)": 6.09}], "agreement": {"margin": 0.05, "all methods": {"on_each_member's_sign": {"agree": 3, "disagree": 0}, "on_each_pair's_order": {"agree": 3, "disagree": 0}}, "PBE0-D3(BJ) against ωB97M-V": {"on_each_member's_sign": {"agree": 3, "disagree": 0}, "on_each_pair's_order": {"agree": 3, "disagree": 0}, "mean_difference": 0.173, "mean_absolute_difference_as_percent_of_the_mean_size": 2.8, "mean_absolute_difference_in_changes_between_members_as_percent_of_their_mean_size": 28.4}, "r²SCAN-D4 against ωB97M-V": {"on_each_member's_sign": {"agree": 3, "disagree": 0}, "on_each_pair's_order": {"agree": 3, "disagree": 0}, "mean_difference": 0.283, "mean_absolute_difference_as_percent_of_the_mean_size": 4.6, "mean_absolute_difference_in_changes_between_members_as_percent_of_their_mean_size": 59.1}, "B2GP-PLYP-D3(BJ) against ωB97M-V": {"on_each_member's_sign": {"agree": 3, "disagree": 0}, "on_each_pair's_order": {"agree": 3, "disagree": 0}, "mean_difference": 0.393, "mean_absolute_difference_as_percent_of_the_mean_size": 6.4, "mean_absolute_difference_in_changes_between_members_as_percent_of_their_mean_size": 13.6}, "CCSD(T) against ωB97M-V": {"on_each_member's_sign": {"agree": 3, "disagree": 0}, "on_each_pair's_order": {"agree": 3, "disagree": 0}, "mean_difference": 0.257, "mean_absolute_difference_as_percent_of_the_mean_size": 4.1, "mean_absolute_difference_in_changes_between_members_as_percent_of_their_mean_size": 12.5}}}, {"quantity": "the threshold at 0 K of dissociative ionisation, in eV", "methods_and_checks": ["A threshold is the least energy that an electron has to bring for the parts at rest, with no barrier or resonance calculated, and a negative one means that the step gives out energy. Single points in PySCF, in a triple-zeta basis with diffuse functions (quadruple zeta for CCSD(T)), on ωB97X-D3(BJ) structures, with a shared spin–orbit shift and, unless the value is vertical, zero-point energy. A member may never have been made. Each ion has the lowest form that any start reached. Other isomers weren't searched for, and may lie lower. The check that follows covers only the members that are marked as within it. On 16 measured thresholds of dissociative ionisation (of halomethanes, three hydrides and three carbonyls), ωB97M-V is off by a mean of 0.25 eV (2.1%), which passes the limit of 3% that was set beforehand, as do its trends."], "members": [{"member": "e⁻ + HfO → Hf⁺ + O + 2 e⁻", "note": "The spin–orbit shift, which is only rough for a transition metal's ions, is 0.34 eV for this value. In ωB97M-V, Hf⁺ is a mixture of spins (⟨S²⟩ is 0.91, against 0.75 for a pure doublet), and no energy is corrected for that. Its own record has more doubts.", "ωB97M-V": 14.66, "PBE0-D3(BJ)": 14.73, "r²SCAN-D4": 14.78, "B2GP-PLYP-D3(BJ)": 14.98, "CCSD(T)": 14.87}, {"member": "e⁻ + HfOI → HfI⁺ + O + 2 e⁻", "note": "In ωB97M-V, HfI⁺ is a mixture of spins (⟨S²⟩ is 0.43, against 0.00 for a pure singlet), and no energy is corrected for that.", "ωB97M-V": 14.31, "PBE0-D3(BJ)": 14.41, "r²SCAN-D4": 14.66, "B2GP-PLYP-D3(BJ)": 14.58, "CCSD(T)": 14.49}, {"member": "e⁻ + HfOI2 → HfI2⁺ + O + 2 e⁻", "ωB97M-V": 14.75, "PBE0-D3(BJ)": 14.49, "r²SCAN-D4": 14.73, "B2GP-PLYP-D3(BJ)": 14.67, "CCSD(T)": 14.77}], "agreement": {"margin": 0.05, "all methods": {"on_each_member's_sign": {"agree": 3, "disagree": 0}, "on_each_pair's_order": {"agree": 2, "disagree": 1}}, "PBE0-D3(BJ) against ωB97M-V": {"on_each_member's_sign": {"agree": 3, "disagree": 0}, "on_each_pair's_order": {"agree": 2, "disagree": 1}, "mean_difference": -0.03, "mean_absolute_difference_as_percent_of_the_mean_size": 1.0, "mean_absolute_difference_in_changes_between_members_as_percent_of_their_mean_size": 81.8}, "r²SCAN-D4 against ωB97M-V": {"on_each_member's_sign": {"agree": 3, "disagree": 0}, "on_each_pair's_order": {"agree": 2, "disagree": 0, "too_close_to_tell": 1}, "mean_difference": 0.15, "mean_absolute_difference_as_percent_of_the_mean_size": 1.1, "mean_absolute_difference_in_changes_between_members_as_percent_of_their_mean_size": 84.1}, "B2GP-PLYP-D3(BJ) against ωB97M-V": {"on_each_member's_sign": {"agree": 3, "disagree": 0}, "on_each_pair's_order": {"agree": 2, "disagree": 1}, "mean_difference": 0.17, "mean_absolute_difference_as_percent_of_the_mean_size": 1.5, "mean_absolute_difference_in_changes_between_members_as_percent_of_their_mean_size": 90.9}, "CCSD(T) against ωB97M-V": {"on_each_member's_sign": {"agree": 3, "disagree": 0}, "on_each_pair's_order": {"agree": 2, "disagree": 1}, "mean_difference": 0.137, "mean_absolute_difference_as_percent_of_the_mean_size": 0.9, "mean_absolute_difference_in_changes_between_members_as_percent_of_their_mean_size": 43.2}}}, {"quantity": "the threshold at 0 K of dissociative attachment, with the electron on what remains, in eV", "methods_and_checks": ["A threshold is the least energy that an electron has to bring for the parts at rest, with no barrier or resonance calculated, and a negative one means that the step gives out energy. Single points in PySCF, in a triple-zeta basis with diffuse functions (quadruple zeta for CCSD(T)), on ωB97X-D3(BJ) structures, with a shared spin–orbit shift and, unless the value is vertical, zero-point energy. A member may never have been made. Each ion has the lowest form that any start reached. Other isomers weren't searched for, and may lie lower. Thresholds of attachment aren't checked against measurements."], "members": [{"member": "e⁻ + HfOI → HfI⁻ + O", "ωB97M-V": 6.66, "PBE0-D3(BJ)": 6.75, "r²SCAN-D4": 7.01, "B2GP-PLYP-D3(BJ)": 7.02, "CCSD(T)": 6.78}, {"member": "e⁻ + HfOI2 → HfI2⁻ + O", "ωB97M-V": 5.85, "PBE0-D3(BJ)": 5.94, "r²SCAN-D4": 6.28, "B2GP-PLYP-D3(BJ)": 6.06, "CCSD(T)": 5.96}], "agreement": {"margin": 0.05, "all methods": {"on_each_member's_sign": {"agree": 2, "disagree": 0}, "on_each_pair's_order": {"agree": 1, "disagree": 0}}, "PBE0-D3(BJ) against ωB97M-V": {"on_each_member's_sign": {"agree": 2, "disagree": 0}, "on_each_pair's_order": {"agree": 1, "disagree": 0}, "mean_difference": 0.09, "mean_absolute_difference_as_percent_of_the_mean_size": 1.4, "mean_absolute_difference_in_changes_between_members_as_percent_of_their_mean_size": 0.0}, "r²SCAN-D4 against ωB97M-V": {"on_each_member's_sign": {"agree": 2, "disagree": 0}, "on_each_pair's_order": {"agree": 1, "disagree": 0}, "mean_difference": 0.39, "mean_absolute_difference_as_percent_of_the_mean_size": 6.2, "mean_absolute_difference_in_changes_between_members_as_percent_of_their_mean_size": 9.9}, "B2GP-PLYP-D3(BJ) against ωB97M-V": {"on_each_member's_sign": {"agree": 2, "disagree": 0}, "on_each_pair's_order": {"agree": 1, "disagree": 0}, "mean_difference": 0.285, "mean_absolute_difference_as_percent_of_the_mean_size": 4.6, "mean_absolute_difference_in_changes_between_members_as_percent_of_their_mean_size": 18.5}, "CCSD(T) against ωB97M-V": {"on_each_member's_sign": {"agree": 2, "disagree": 0}, "on_each_pair's_order": {"agree": 1, "disagree": 0}, "mean_difference": 0.115, "mean_absolute_difference_as_percent_of_the_mean_size": 1.8, "mean_absolute_difference_in_changes_between_members_as_percent_of_their_mean_size": 1.2}}}]}